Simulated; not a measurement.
{"formula": "Ag3MnBr7", "space_group": "Cm", "property": "orbital make-up of the electronic states", "method": {"name": "r²SCAN+U+rVV10 (U = 1.7 eV on Mn), with Löwdin's projections of the states", "program": "our DFT code", "known_error": "In our tests on eleven compounds of Cr to Ni, VASP's U, which acts on other orbitals than our DFT code's, gave the d states 1 to 9 points more of the valence edge, in one made the lowest empty state another band's, and moved the d states' centre up by up to 0.4 eV and the anion's p down by up to 0.6 in the five where those were compared, while another choice of orbitals often changes a share by 10 to 60% of itself."}, "notes": ["Our DFT code projects the states on free atoms' orbitals, made orthogonal by Löwdin's method, and our own script averages over energy, so counts and shares are approximate.", "A shell's centre is the mean energy of the middle 80% of its filled states, over all its element's atoms, and its marks are the means around their 10% and 90% points. Its count includes its share of the bonds, so a formally empty shell has one too.", "Energies are from the Fermi level, and states are counted down to −12 eV, or −17 for Br 4p. A shell may have gaps between its marks, so its centre is a mean and needn't be a level. Weight in a distant band can pull a mark far out, and the centre too.", "The U lowers the filled states of the shell that it acts on and raises the empty ones, so these figures depend on its size.", "Densities of states are of both spins, and are converged to about 5%, except beside narrow peaks and in dips. Those at the Fermi level are averaged over about 0.1 eV, so beside a steep edge they take in its tail.", "The rest of the states lies in shells that aren't named, such as most elements' outer s, or in no orbital, as between the atoms. Most metals' empty p shells aren't projected on, so their neighbours' counts and shares take in part of that weight.", "These states are calculated without spin–orbit coupling, which would split Br 4p.", "The remaining notes are on the crystal's structure and ground state.", "r²SCAN+U+rVV10 can choose the wrong magnetic order, or give one to a crystal that really has none."], "caution": "The crystal's structure or ground state is in some doubt; see the notes after the results.", "values": {"filled_shells": {"Ag 4d": {"electrons_per_atom": 9.7, "centre_eV": -3.1, "lower_mark_eV": -4.3, "upper_mark_eV": -1.3}, "Mn 3d": {"electrons_per_atom": 5.2, "centre_eV": -3.72, "lower_mark_eV": -4.7, "upper_mark_eV": -1.5}, "Br 4p": {"electrons_per_atom": 5.5, "centre_eV": -2.38, "lower_mark_eV": -4.5, "upper_mark_eV": -0.5}}, "states_at_the_fermi_level_per_eV_per_atom": 0.54, "mean_states_per_eV_per_atom_in_ranges_from_the_fermi_level": {"−1.5 to 0 eV": 0.98, "−0.3 to 0 eV": 0.82, "0 to 0.3 eV": 0.5, "0 to 1.5 eV": 0.12}, "shares_at_the_fermi_level_percent": {"Br 4p": 70, "Ag 4d": 26, "Mn 3d": 3, "the rest": 1}, "states_at_the_fermi_level_per_eV_per_atom_of_its_element": {"Ag 4d": 0.51, "Mn 3d": 0.15, "Br 4p": 0.59}}, "structure": {"cell": {"a": 12.907, "b": 7.663, "c": 7.722, "beta": 121.89}, "sites": [["Ag", "2a", 0, 0, 0], ["Ag", "4b", -0.092, 0.2951, 0.4337], ["Mn", "2a", 0.5161, 0, -0.0482], ["Br", "2a", -0.0146, 0, 0.3553], ["Br", "2a", 0.395, 0, 0.1349], ["Br", "2a", 0.5978, 0, 0.7033], ["Br", "4b", -0.1388, 0.2437, 0.7338], ["Br", "4b", 0.1662, 0.2515, 0.1825]], "relaxed_in": "r²SCAN+U+rVV10 (U = 1.7 eV on Mn)", "starting_structure": "a calculated one from the Alexandria database"}, "ground_state": {"method": "r²SCAN+U+rVV10", "program": "our DFT code", "energy_above_hull_meV_per_atom": 88, "magnetic_order": "ferromagnetic"}, "notes_on_the_results": {"notes": ["Within 1.5 eV of the Fermi level the density of states, per eV and atom and averaged over about 0.1 eV, is highest (1.28) at −0.85 eV. Within 1.5 eV of the Fermi level it is lowest (0.000) at the upper end of that range.", "The remaining notes are on the crystal's structure and ground state.", "The crystal's relaxation moved far from the starting structure.", "The electrons with a U may settle in several states, and this is the lowest that a search found in this cell.", "The crystal comes out as a metal with its U, which suits insulators: a U favours moments, and an order of charges or orbitals that would open a gap can be missed."]}, "run_times": {"this_property": ["Our DFT code, r²SCAN+U+rVV10 single point with density of states (11 atoms, 6×6×6 k-mesh, 1,210-point k-mesh for the density of states, spin-polarised): 5.3 min on 16 vCPUs (Intel Xeon)."]}}